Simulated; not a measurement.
{"formula": "BiCu2O4", "space_group": "I4_1/a", "property": "surface energy and band edges", "of": {"face": "(1 0 1)", "terminations": ["half a plane of O, with O at 0.49 Å and O at 0.73 Å beneath it as cut", "half a plane of O, with O at 0.84 Å and 3 Cu at 1.03 Å beneath it as cut"]}, "method": {"name": "r²SCAN on a slab", "program": "dft"}, "notes": ["Those differ slightly, which adds to the error of any difference between the runs, and can by itself fail a check.", "The cut leaves half of one plane on each side, and a face that ends in a whole plane can have very different values.", "The cut breaks 9.2 Bi–O (2.45 to 2.49 Å) and 9.2 Cu–O (1.84 to 1.94 Å) bonds per nm², for the two new faces together.", "The slab's two sides differ, so its energy and stress are their means, and any pair of numbers is in the order of the terminations.", "The slab is bare and stoichiometric. A learned potential (PET-OMat) chose its cut and starting positions, from which r²SCAN relaxed it, with its middle held.", "The values leave out spin–orbit coupling.", "The remaining notes are on the crystal's structure and ground state.", "r²SCAN can choose the wrong magnetic order, or give one to a crystal that really has none."], "caution": "Some of these results are doubtful; see the notes after them.", "values": {"mean_surface_energy_J_per_m2": null, "ionisation_energy_eV": null, "electron_affinity_eV": null}, "structure": {"origin_choice": 2, "cell": {"a": 5.781, "c": 9.705}, "sites": [["Bi", "4a", 0, 0.25, 0.125], ["Cu", "8d", 0, 0, 0.5], ["O", "16f", 0.1434, 0.0293, 0.3254]], "relaxed_in": "r²SCAN", "starting_structure": "a calculated one, made by putting other elements into a structure from the Materials Project or the Crystallography Open Database and relaxing it with the learned potential PET-OMat", "slab": {"atoms": 140, "thickness_A": 24.7, "surface_cell": {"a": 6.31, "b": 10.45, "gamma": 96.1}}}, "ground_state": {"method": "r²SCAN", "program": "dft", "energy_above_hull_meV_per_atom": 0, "magnetic_order": "antiferromagnetic"}, "notes_on_the_results": {"notes": ["The slab, or the cell that it's set against, may not have kept the crystal's state of spins and orbitals. So its figures are unreliable, and none is given as a value.", "The remaining notes are on the crystal's structure and ground state.", "In its magnetic order, a distortion strains the crystal by up to 1.6% and shifts atoms by up to 0.05 Å, which is averaged out in the structure that is given.", "Without a U, the gap in r²SCAN of a compound with moments on an open d shell can be several times too narrow."], "on_the_method": {"known_error": "None applies, since it gives no value."}}, "run_times": {"this_property": ["The learned potential PET-OMat, first guess at the structure, which DFT may not use (14 atoms): 9 s on 4 vCPUs (AMD EPYC).", "The learned potential PET-OMat, screening and relaxations of candidate slabs, 3 runs (at most 96 atoms): from 95 s (1 face) to 3.7 min (12 faces) on 16 vCPUs, summing to 7.2 min.", "r²SCAN single point, 23 runs (spin-polarised): from 16 s (14 atoms, 175 k-points) to 16 min (140 atoms, 15 k-points, cell with vacuum) on 16 vCPUs (AMD EPYC), summing to 73 min.", "r²SCAN single point, 9 runs (spin-polarised, cell with vacuum): from 5.1 min (70 atoms, 54 k-points) to 49 min (140 atoms, 54 k-points) on 32 vCPUs, summing to 2.1 h.", "r²SCAN relaxation in a fixed cell, 14 runs (spin-polarised, cell with vacuum): from 1.7 min (42 atoms, 16 k-points, 6 steps) to 21 min (112 atoms, 24 k-points, 7 steps) on 16 vCPUs (AMD EPYC), summing to 1.7 h.", "HSE06 single point with band energies (14 atoms, 48 k-points, bands at 5 k-points, spin-polarised): 47 s on 16 vCPUs (AMD EPYC).", "r²SCAN single point with band energies (14 atoms, 48 k-points, bands at 1 k-point, spin-polarised): 17 s on 4 vCPUs (AMD EPYC).", "r²SCAN single point with band energies, 3 runs (spin-polarised): from 12 s (14 atoms, 5×5×5 k-mesh, bands at 1 k-point) to 16 min (140 atoms, 15 k-points, bands at 17 k-points, cell with vacuum) on 16 vCPUs (AMD EPYC), summing to 22 min.", "HSE06 single point, 2 runs (70 atoms, 8 k-points, spin-polarised, cell with vacuum): 2.2 to 4.8 h each on 32 vCPUs (AMD EPYC).", "HSE06 single point (42 atoms, 9 k-points, spin-polarised, cell with vacuum): 40 min on 16 vCPUs (AMD EPYC).", "r²SCAN single point, 3 runs (spin-polarised, cell with vacuum): from 3.4 min (42 atoms, 25 k-points) to 51 min (112 atoms, 15 k-points) on 16 vCPUs (AMD EPYC), summing to 58 min.", "r²SCAN single point, 2 runs (spin-polarised, cell with vacuum): 22 min (70 atoms, 54 k-points) and 22 min (140 atoms, 12 k-points) on 32 vCPUs (AMD EPYC).", "HSE06 single point, with its SCF unconverged (70 atoms, 8 k-points, spin-polarised, cell with vacuum): 17 min on 32 vCPUs (AMD EPYC).", "r²SCAN relaxation in a fixed cell (140 atoms, 12 k-points, spin-polarised, cell with vacuum, 8 steps): 7.9 h on 16 vCPUs (AMD EPYC).", "HSE06 single point, unfinished, 2 runs (84 atoms, spin-polarised, cell with vacuum): 5.0 h (6 k-points) and 5.0 h (4 k-points) on 32 vCPUs (AMD EPYC).", "HSE06 single point, unfinished (42 atoms, 16 k-points, spin-polarised, cell with vacuum): 5.0 h on 16 vCPUs (AMD EPYC).", "r²SCAN single point with band energies (140 atoms, 12 k-points, bands at 17 k-points, spin-polarised, cell with vacuum): 53 min on 32 vCPUs (AMD EPYC).", "Together these used 959 vCPU-hours.", "These runs were for 6 cuts of its faces together."]}}